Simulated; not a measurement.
{"material": "TaMoN on c-BN(001)", "family": "contacts to nitride semiconductors", "design": {"semiconductor": "c-BN", "face": "(001)", "contact": "TaMoN"}, "name": "TaMoN on c-BN(001)", "semiconductor": "c-BN", "semiconductor_face": "(001)", "contact": "TaMoN", "contact_structure": "relaxed from COD 1525430", "contact_space_group": "P4/nmm", "spin": "none, so any magnetic order is left out", "terminating_element": null, "segregated_element": null, "method": "Periodic cells of alternating semiconductor and contact, each with two interfaces and its own orientation of the contact, which takes the strain. The learned potential PET-MAD chose each cell's endings and arrangement. Our DFT code then relaxed all but the semiconductor's middle in r²SCAN (PAW, 480 eV). A barrier joins r²SCAN's Fermi level to the bulk's HSE06 band edges through the electrostatic potential in that middle, with spin–orbit coupling in the valence edge. It and the interface energy are means of the cell's two interfaces. The interface energy is against the bulk semiconductor and the strained contact, whose strain energy is the learned potential's, at the chemical potentials given, which are in the middle of any range that is left free, and against the pure element for any added atoms. That with no reservoir has each cell at the potentials that favour it least, of those that the two crystals allow. A relaxation has settled once its forces are under 0.12 eV/Å and the next step promises under 0.03 eV, or once they are under 0.35 eV/Å and two steps have gained under 0.03 eV.", "check_against_measurements": {"summary": "This method failed its comparison with measurements on such contacts. Against published electron barriers of 13 contacts on GaN and AlN, it was 1.16 eV off (root mean square), though studies of n-type and p-type layers differ by more than that among themselves. Within one study, the difference between two contacts was 1.00 eV off, which is worse than the 0.42 eV of predicting none. AlGaN₂, BN, most compounds and interface energies are unchecked. That comparison came before the search was made to favour stoichiometric faces, and a rerun of most of its cases was still worse than predicting none. The calculated gaps of GaN and AlN are 3.15 and 5.61 eV, against a measured 3.43 (Liu et al., MRS Proceedings) and 6.02 (Physical Review B 82, 075208, 2010). So these values are this method's, and aren't known to be a real contact's.", "properties": {}}, "notes": ["with one cell, the barrier is that of the arrangement found, and another search could give a different one", "every interface is clean and at 0 K; the search lets the outer 3 to 4 Å of each crystal mix, which for a reactive metal can take up most or all of the contact, as that may be only 11 Å thick", "the search is short and can miss the lowest arrangement, and the barriers have no image lowering or band bending", "the k-mesh is shifted to leave out the zone's centre, so states at a band's very edge aren't sampled; a negative barrier means that the Fermi level lies in the band, and its size is rough", "VASP supplied the band edges' small steps from the k-mesh to the true extrema, and the spin–orbit shift"], "electron_barrier_eV": 2.31, "hole_barrier_eV": 3.47, "hse06_band_gap_eV": 5.78, "interface_energy_J_per_m2": 3.03, "interface_energy_with_no_reservoir_J_per_m2": 4.87, "values_are": "means over the cells", "cells_without_a_result": 0, "barrier_standard_error_eV": 0.27, "barrier_standard_error_is": "from the 0.27 eV by which such a contact's cells usually scatter", "chemical_potentials_against_the_elements_eV": {"B": -1.32, "N": -1.32, "Ta": -0.67, "Mo": -0.67}, "cells": [{"contact_face": "(001)", "contact_strains_percent": [5.0, 5.0], "area_angstrom2": 52.2, "formula": "B74Mo20N108Ta30", "electron_barrier_eV": 2.31, "hole_barrier_eV": 3.47, "interface_energy_J_per_m2": 3.03, "rough_electron_barriers_at_the_semiconductors_upper_and_lower_faces_from_the_field_in_its_middle_eV": [2.38, 2.24], "k_mesh": [4, 4, 1], "largest_force_eV_per_angstrom": 0.311, "relaxation_settled": true, "thickest_mixed_layer_angstrom": 0.0, "contact_atoms": 80, "contact_atoms_over_3.6_angstrom_from_the_semiconductors": 58, "structure_from_the_learned_potential": {"lattice_angstrom": [[5.11, 5.11, 0.0], [-5.11, 5.11, 0.0], [0.078, 0.481, 37.528]], "species": ["Ta", "Ta", "Ta", "Ta", "Ta", "N", "N", "N", "N", "N", "N", "N", "N", "N", "N", "Ta", "Ta", "Ta", "Ta", "Ta", "B", "N", "N", "N", "N", "N", "N", "N", "B", "B", "B", "B", "B", "B", "B", "B", "N", "N", "N", "N", "N", "N", "N", "N", "B", "B", "B", "B", "B", "B", "B", "B", "N", "N", "N", "N", "N", "N", "N", "N", "B", "B", "B", "B", "B", "B", "B", "B", "N", "N", "N", "N", "N", "N", "N", "N", "B", "B", "B", "B", "B", "B", "B", "B", "N", "N", "N", "N", "N", "N", "N", "N", "B", "B", "B", "B", "B", "B", "B", "B", "N", "N", "N", "N", "N", "N", "N", "N", "B", "B", "B", "B", "B", "B", "B", "B", "N", "N", "N", "N", "N", "N", "N", "N", "B", "B", "B", "B", "B", "B", "B", "B", "N", "N", "N", "N", "N", "N", "N", "N", "B", "B", "B", "B", "B", "B", "B", "B", "N", "N", "N", "N", "N", "N", "N", "N", "B", "B", "B", "B", "B", "B", "B", "B", "N", "N", "N", "N", "N", "N", "N", "B", "Ta", "Ta", "Ta", "Ta", "Ta", "N", "N", "N", "N", "N", "N", "N", "N", "N", "N", "Ta", "Ta", "Ta", "Ta", "Ta", "Mo", "Mo", "Mo", "Mo", "Mo", "Mo", "Mo", "Mo", "Mo", "Mo", "Ta", "Ta", "Ta", "Ta", "Ta", "N", "N", "N", "N", "N", "N", "N", "N", "N", "N", "Ta", "Ta", "Ta", "Ta", "Ta", "Mo", "Mo", "Mo", "Mo", "Mo", "Mo", "Mo", "Mo", "Mo", "Mo"], "cartesian_positions_angstrom": [[0.556, 4.7, -12.523], [-2.447, 5.678, -12.514], [-0.496, 1.591, -12.483], [1.591, 7.712, -12.421], [3.585, 3.735, -12.38], [1.604, 2.611, -12.217], [-1.485, 3.617, -12.181], [-4.546, 4.656, -12.132], [2.567, 5.743, -12.058], [-0.454, 6.764, -11.996], [0.471, 4.506, -10.418], [-2.421, 5.75, -10.366], [-0.382, 1.609, -10.335], [1.677, 7.769, -10.2], [3.302, 3.912, -10.196], [1.334, 2.729, -10.14], [-4.049, 4.624, -10.033], [-1.42, 3.651, -9.91], [-0.435, 6.217, -9.859], [2.828, 6.039, -9.663], [-1.231, 8.894, -8.894], [-0.651, 7.7, -8.386], [-1.206, 5.092, -8.224], [1.379, 5.427, -8.182], [-1.434, 2.466, -8.168], [1.301, 2.581, -8.155], [-3.863, 4.994, -8.121], [3.825, 5.0, -8.074], [-2.538, 5.115, -7.38], [0.061, 5.144, -7.354], [-0.004, 2.518, -7.315], [-5.092, 5.101, -7.245], [2.531, 5.15, -7.232], [2.288, 2.557, -7.106], [-0.147, 7.676, -7.068], [-2.316, 2.549, -7.049], [0.008, 3.836, -6.382], [-2.531, 6.392, -6.375], [-2.565, 3.83, -6.358], [0.002, 1.267, -6.334], [0.02, 6.402, -6.333], [2.527, 3.83, -6.323], [-0.001, 8.933, -6.293], [2.572, 6.405, -6.276], [-1.253, 3.854, -5.431], [1.239, 3.823, -5.408], [-1.282, 6.392, -5.414], [-3.84, 6.375, -5.423], [-3.824, 3.829, -5.4], [1.284, 6.389, -5.386], [3.814, 3.833, -5.388], [-1.242, 1.281, -5.381], [-1.277, 5.116, -4.538], [1.267, 5.102, -4.523], [-3.825, 5.109, -4.526], [1.27, 2.541, -4.526], [-1.256, 2.572, -4.52], [-1.287, 7.665, -4.516], [3.835, 5.111, -4.511], [1.288, 7.666, -4.511], [5.118, 5.108, -3.6], [0.005, 2.556, -3.603], [-2.542, 2.56, -3.601], [-2.548, 5.11, -3.608], [2.547, 2.552, -3.606], [2.548, 5.109, -3.604], [-0.002, 5.111, -3.608], [0.004, 7.666, -3.603], [0.0, 1.278, -2.71], [0.0, 3.832, -2.71], [-2.555, 3.832, -2.71], [-2.555, 6.387, -2.71], [2.555, 3.832, -2.71], [2.555, 6.387, -2.71], [0.0, 6.387, -2.71], [0.0, 8.942, -2.71], [-3.832, 3.832, -1.807], [1.278, 1.278, -1.807], [3.832, 6.387, -1.807], [-1.278, 3.832, -1.807], [-1.278, 6.387, -1.807], [3.832, 3.832, -1.807], [1.278, 3.832, -1.807], [1.278, 6.387, -1.807], [-3.832, 5.11, -0.903], [1.278, 2.555, -0.903], [-1.278, 2.555, -0.903], [-1.278, 5.11, -0.903], [-1.278, 7.665, -0.903], [3.832, 5.11, -0.903], [1.278, 5.11, -0.903], [1.278, 7.665, -0.903], [-2.555, 2.555, 0.0], [-2.555, 5.11, 0.0], [5.11, 5.11, 0.0], [0.0, 2.555, 0.0], [0.0, 5.11, 0.0], [0.0, 7.665, 0.0], [2.555, 2.555, 0.0], [2.555, 5.11, 0.0], [-2.555, 3.832, 0.903], [-2.555, 6.387, 0.903], [0.0, 1.278, 0.903], [0.0, 3.832, 0.903], [0.0, 6.387, 0.903], [0.0, 8.942, 0.903], [2.555, 3.832, 0.903], [2.555, 6.387, 0.903], [3.832, 6.387, 1.807], [-1.278, 3.832, 1.807], [-3.832, 3.832, 1.807], [1.278, 1.278, 1.807], [1.278, 3.832, 1.807], [1.278, 6.387, 1.807], [-1.278, 6.387, 1.807], [3.832, 3.832, 1.807], [-1.278, 2.555, 2.71], [-1.278, 5.11, 2.71], [-3.832, 5.11, 2.71], [1.278, 2.555, 2.71], [1.278, 5.11, 2.71], [1.278, 7.665, 2.71], [-1.278, 7.665, 2.71], [3.832, 5.11, 2.71], [5.11, 5.104, 3.603], [-0.001, 2.546, 3.592], [2.556, 7.672, 3.592], [-2.556, 5.113, 3.602], [2.558, 2.547, 3.601], [2.561, 5.098, 3.594], [-0.002, 5.111, 3.6], [0.0, 7.666, 3.599], [2.557, 6.387, 4.491], [-0.001, 3.821, 4.499], [-2.564, 3.841, 4.513], [2.565, 3.81, 4.508], [-0.004, 6.397, 4.507], [-2.556, 6.387, 4.513], [0.003, 1.273, 4.508], [0.004, 8.937, 4.528], [1.282, 6.386, 5.368], [1.279, 3.799, 5.37], [-1.275, 3.857, 5.376], [3.834, 6.38, 5.377], [-3.84, 3.849, 5.409], [-1.262, 8.91, 5.415], [-1.284, 6.403, 5.413], [1.278, 1.279, 5.412], [1.297, 5.096, 6.244], [-1.292, 2.546, 6.283], [-1.279, 5.125, 6.303], [3.828, 5.12, 6.32], [1.275, 2.551, 6.318], [1.289, 7.642, 6.32], [-3.84, 5.105, 6.347], [-1.276, 7.654, 6.373], [-2.555, 2.774, 7.009], [2.551, 4.89, 7.014], [0.035, 5.116, 7.17], [-2.565, 5.22, 7.201], [0.007, 2.54, 7.222], [2.522, 2.548, 7.296], [5.103, 5.102, 7.33], [0.027, 7.608, 7.346], [-0.074, 3.84, 8.055], [-0.119, 1.317, 8.091], [0.282, 6.256, 8.113], [-2.535, 6.373, 8.14], [2.472, 4.046, 8.154], [-2.563, 3.595, 8.195], [-0.037, 8.896, 8.209], [-1.302, 3.888, 8.832], [0.954, 4.952, 9.608], [1.201, 8.319, 9.858], [3.684, 4.059, 9.872], [-0.444, 1.615, 10.001], [-2.284, 6.463, 10.092], [2.684, 6.124, 10.132], [-1.191, 4.388, 10.167], [1.664, 3.023, 10.32], [-4.443, 5.101, 10.338], [-0.472, 7.288, 10.371], [0.678, 5.18, 12.022], [1.705, 8.23, 12.015], [-0.403, 2.077, 12.114], [3.67, 4.144, 12.146], [-2.425, 6.153, 12.177], [-1.33, 4.17, 12.364], [2.645, 6.168, 12.382], [1.649, 3.138, 12.457], [-0.354, 7.211, 12.492], [-4.495, 5.11, 12.496], [-0.394, 2.094, 14.229], [3.694, 4.139, 14.272], [-2.421, 6.163, 14.264], [1.684, 8.219, 14.201], [0.645, 5.149, 14.222], [-4.465, 5.151, 15.71], [-0.374, 7.195, 15.71], [-1.4, 4.125, 15.689], [2.685, 6.181, 15.694], [1.656, 3.109, 15.706], [-0.377, 2.09, 17.494], [3.714, 4.134, 17.501], [-2.418, 6.179, 17.499], [1.662, 8.224, 17.49], [0.647, 5.162, 17.486], [-4.468, 5.157, 17.838], [-0.381, 7.202, 17.841], [-1.4, 4.135, 17.823], [2.693, 6.178, 17.828], [1.672, 3.11, 17.832], [-0.376, 2.096, 19.671], [3.707, 4.137, 19.683], [-2.423, 6.174, 19.673], [1.671, 8.227, 19.679], [0.647, 5.151, 19.666], [-4.466, 5.158, 20.01], [-0.378, 7.2, 20.019], [-1.398, 4.138, 20.0], [2.684, 6.183, 20.012], [1.666, 3.117, 20.002], [-0.379, 2.084, 21.8], [3.714, 4.138, 21.818], [-2.422, 6.184, 21.8], [1.655, 8.224, 21.814], [0.641, 5.166, 21.797], [-4.476, 5.148, 23.279], [-0.38, 7.22, 23.32], [-1.41, 4.123, 23.228], [2.689, 6.183, 23.28], [1.677, 3.117, 23.237]]}, "structure_relaxed_in_r2scan": {"lattice_angstrom": [[5.11, 5.11, 0.0], [-5.11, 5.11, 0.0], [0.064, 0.457, 37.554]], "species": ["Ta", "Ta", "Ta", "Ta", "Ta", "N", "N", "N", "N", "N", "N", "N", "N", "N", "N", "Ta", "Ta", "Ta", "Ta", "Ta", "B", "N", "N", "N", "N", "N", "N", "N", "B", "B", "B", "B", "B", "B", "B", "B", "N", "N", "N", "N", "N", "N", "N", "N", "B", "B", "B", "B", "B", "B", "B", "B", "N", "N", "N", "N", "N", "N", "N", "N", "B", "B", "B", "B", "B", "B", "B", "B", "N", "N", "N", "N", "N", "N", "N", "N", "B", "B", "B", "B", "B", "B", "B", "B", "N", "N", "N", "N", "N", "N", "N", "N", "B", "B", "B", "B", "B", "B", "B", "B", "N", "N", "N", "N", "N", "N", "N", "N", "B", "B", "B", "B", "B", "B", "B", "B", "N", "N", "N", "N", "N", "N", "N", "N", "B", "B", "B", "B", "B", "B", "B", "B", "N", "N", "N", "N", "N", "N", "N", "N", "B", "B", "B", "B", "B", "B", "B", "B", "N", "N", "N", "N", "N", "N", "N", "N", "B", "B", "B", "B", "B", "B", "B", "B", "N", "N", "N", "N", "N", "N", "N", "B", "Ta", "Ta", "Ta", "Ta", "Ta", "N", "N", "N", "N", "N", "N", "N", "N", "N", "N", "Ta", "Ta", "Ta", "Ta", "Ta", "Mo", "Mo", "Mo", "Mo", "Mo", "Mo", "Mo", "Mo", "Mo", "Mo", "Ta", "Ta", "Ta", "Ta", "Ta", "N", "N", "N", "N", "N", "N", "N", "N", "N", "N", "Ta", "Ta", "Ta", "Ta", "Ta", "Mo", "Mo", "Mo", "Mo", "Mo", "Mo", "Mo", "Mo", "Mo", "Mo"], "cartesian_positions_angstrom": [[0.593, 4.697, -12.452], [-2.464, 5.658, -12.484], [-0.505, 1.584, -12.451], [1.581, 7.69, -12.394], [3.575, 3.724, -12.372], [1.582, 2.612, -12.21], [-1.503, 3.616, -12.092], [-4.527, 4.66, -12.144], [2.587, 5.739, -11.996], [-0.441, 6.731, -11.976], [0.455, 4.445, -10.346], [-2.399, 5.753, -10.337], [-0.362, 1.569, -10.294], [1.628, 7.783, -10.165], [3.358, 3.942, -10.191], [1.406, 2.664, -10.138], [-4.128, 4.717, -10.058], [-1.479, 3.671, -9.92], [-0.369, 6.23, -9.844], [2.804, 6.042, -9.652], [-1.259, 8.876, -8.873], [-0.685, 7.683, -8.348], [-1.216, 5.088, -8.221], [1.368, 5.425, -8.164], [-1.446, 2.469, -8.174], [1.294, 2.583, -8.13], [-3.86, 4.98, -8.116], [3.809, 4.986, -8.059], [-2.543, 5.104, -7.39], [0.044, 5.143, -7.357], [-0.013, 2.529, -7.328], [-5.092, 5.086, -7.261], [2.527, 5.149, -7.235], [2.305, 2.557, -7.118], [-0.149, 7.664, -7.061], [-2.311, 2.551, -7.052], [0.013, 3.839, -6.371], [-2.543, 6.39, -6.364], [-2.553, 3.824, -6.337], [-0.001, 1.266, -6.342], [0.007, 6.399, -6.312], [2.529, 3.829, -6.316], [-0.007, 8.922, -6.285], [2.573, 6.402, -6.269], [-1.242, 3.844, -5.443], [1.248, 3.83, -5.425], [-1.292, 6.382, -5.423], [-3.846, 6.372, -5.439], [-3.827, 3.83, -5.414], [1.28, 6.4, -5.399], [3.808, 3.831, -5.396], [-1.245, 1.274, -5.4], [-1.274, 5.106, -4.528], [1.272, 5.112, -4.519], [-3.826, 5.107, -4.517], [1.274, 2.546, -4.518], [-1.257, 2.561, -4.511], [-1.285, 7.659, -4.513], [3.83, 5.108, -4.507], [1.282, 7.673, -4.504], [5.11, 5.108, -3.611], [0.006, 2.556, -3.61], [-2.547, 2.558, -3.611], [-2.549, 5.11, -3.617], [2.552, 2.553, -3.613], [2.55, 5.109, -3.61], [0.002, 5.111, -3.613], [-0.001, 7.666, -3.608], [0.0, 1.278, -2.71], [0.0, 3.832, -2.71], [-2.555, 3.832, -2.71], [-2.555, 6.387, -2.71], [2.555, 3.832, -2.71], [2.555, 6.387, -2.71], [0.0, 6.387, -2.71], [0.0, 8.942, -2.71], [-3.832, 3.832, -1.807], [1.278, 1.278, -1.807], [3.832, 6.387, -1.807], [-1.278, 3.832, -1.807], [-1.278, 6.387, -1.807], [3.832, 3.832, -1.807], [1.278, 3.832, -1.807], [1.278, 6.387, -1.807], [-3.832, 5.11, -0.903], [1.278, 2.555, -0.903], [-1.278, 2.555, -0.903], [-1.278, 5.11, -0.903], [-1.278, 7.665, -0.903], [3.832, 5.11, -0.903], [1.278, 5.11, -0.903], [1.278, 7.665, -0.903], [-2.555, 2.555, 0.0], [-2.555, 5.11, 0.0], [5.11, 5.11, 0.0], [0.0, 2.555, 0.0], [0.0, 5.11, 0.0], [0.0, 7.665, 0.0], [2.555, 2.555, 0.0], [2.555, 5.11, 0.0], [-2.555, 3.832, 0.903], [-2.555, 6.387, 0.903], [0.0, 1.278, 0.903], [0.0, 3.832, 0.903], [0.0, 6.387, 0.903], [0.0, 8.942, 0.903], [2.555, 3.832, 0.903], [2.555, 6.387, 0.903], [3.832, 6.387, 1.807], [-1.278, 3.832, 1.807], [-3.832, 3.832, 1.807], [1.278, 1.278, 1.807], [1.278, 3.832, 1.807], [1.278, 6.387, 1.807], [-1.278, 6.387, 1.807], [3.832, 3.832, 1.807], [-1.278, 2.555, 2.71], [-1.278, 5.11, 2.71], [-3.832, 5.11, 2.71], [1.278, 2.555, 2.71], [1.278, 5.11, 2.71], [1.278, 7.665, 2.71], [-1.278, 7.665, 2.71], [3.832, 5.11, 2.71], [5.109, 5.112, 3.618], [-0.001, 2.551, 3.612], [2.556, 7.668, 3.609], [-2.557, 5.12, 3.615], [2.557, 2.549, 3.615], [2.559, 5.102, 3.611], [-0.0, 5.114, 3.612], [-0.0, 7.664, 3.616], [2.559, 6.386, 4.503], [-0.0, 3.829, 4.509], [-2.56, 3.848, 4.51], [2.569, 3.813, 4.513], [-0.0, 6.394, 4.52], [-2.56, 6.392, 4.526], [-0.001, 1.276, 4.524], [0.003, 8.942, 4.526], [1.29, 6.388, 5.397], [1.282, 3.798, 5.394], [-1.274, 3.868, 5.396], [3.827, 6.381, 5.411], [-3.842, 3.863, 5.423], [-1.258, 8.907, 5.439], [-1.285, 6.402, 5.447], [1.271, 1.278, 5.454], [1.301, 5.093, 6.257], [-1.292, 2.556, 6.293], [-1.279, 5.128, 6.32], [3.827, 5.11, 6.331], [1.271, 2.557, 6.343], [1.292, 7.662, 6.32], [-3.844, 5.107, 6.361], [-1.274, 7.657, 6.382], [-2.551, 2.791, 7.02], [2.556, 4.881, 7.045], [0.046, 5.134, 7.202], [-2.578, 5.193, 7.25], [-0.005, 2.541, 7.264], [2.533, 2.537, 7.319], [5.096, 5.107, 7.37], [0.024, 7.621, 7.366], [-0.072, 3.861, 8.061], [-0.133, 1.317, 8.115], [0.305, 6.29, 8.143], [-2.531, 6.377, 8.146], [2.485, 4.054, 8.188], [-2.558, 3.668, 8.162], [-0.033, 8.897, 8.22], [-1.298, 3.898, 8.835], [0.978, 4.928, 9.622], [1.194, 8.224, 9.839], [3.708, 4.105, 9.91], [-0.37, 1.692, 10.053], [-2.352, 6.381, 10.126], [2.704, 6.145, 10.126], [-1.146, 4.267, 10.187], [1.647, 2.989, 10.306], [-4.451, 5.062, 10.327], [-0.548, 7.288, 10.332], [0.682, 5.154, 11.97], [1.681, 8.202, 11.98], [-0.394, 2.044, 12.146], [3.67, 4.145, 12.079], [-2.436, 6.159, 12.199], [-1.325, 4.149, 12.368], [2.619, 6.168, 12.376], [1.654, 3.138, 12.459], [-0.347, 7.144, 12.446], [-4.513, 5.088, 12.483], [-0.398, 2.076, 14.232], [3.695, 4.11, 14.237], [-2.437, 6.136, 14.266], [1.663, 8.194, 14.182], [0.646, 5.126, 14.2], [-4.467, 5.124, 15.702], [-0.38, 7.178, 15.69], [-1.406, 4.104, 15.696], [2.681, 6.152, 15.678], [1.651, 3.087, 15.698], [-0.376, 2.052, 17.507], [3.702, 4.1, 17.503], [-2.434, 6.145, 17.512], [1.665, 8.205, 17.504], [0.622, 5.126, 17.498], [-4.474, 5.118, 17.85], [-0.384, 7.172, 17.84], [-1.402, 4.108, 17.844], [2.682, 6.148, 17.833], [1.656, 3.085, 17.843], [-0.388, 2.06, 19.7], [3.703, 4.108, 19.7], [-2.423, 6.149, 19.702], [1.659, 8.193, 19.71], [0.638, 5.129, 19.703], [-4.467, 5.133, 20.041], [-0.391, 7.181, 20.042], [-1.396, 4.106, 20.042], [2.681, 6.138, 20.042], [1.665, 3.077, 20.034], [-0.393, 2.054, 21.846], [3.702, 4.107, 21.849], [-2.426, 6.155, 21.848], [1.652, 8.192, 21.865], [0.627, 5.132, 21.854], [-4.49, 5.117, 23.313], [-0.385, 7.178, 23.365], [-1.41, 4.098, 23.308], [2.681, 6.161, 23.34], [1.67, 3.079, 23.283]]}}], "notes_on_the_results": {"notes": ["the search could add or remove atoms at the chemical potentials given, as if from a reservoir, and the interface energy includes what that gained; had the two crystals been their only source, with pure elements left over, the same cells would give 4.87 J/m², or less if those elements reacted in turn"]}, "run_times": ["structure search with the learned potential PET-MAD (232 atoms): 1,487 s on 16 vCPUs (AMD EPYC).", "r²SCAN relaxation in our DFT code (232 atoms): 884 s on 16 vCPUs (Intel Xeon).", "r²SCAN single point in our DFT code (232 atoms): 1,638 s on 16 vCPUs (Intel Xeon)."]}